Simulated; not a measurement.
{"formula": "Ca8Rh2In", "space_group": "C2", "property": "Bader charges", "method": {"name": "r²SCAN, with Bader's analysis of the density", "program": "our DFT code", "known_error": "In our tests on over 100 crystals, our DFT code's and VASP's mean charges of an element differed by 0.01 e in the median, and by about 0.3 e at most, in perchlorates, where our DFT code's match a calculation with all the electrons."}, "notes": ["Sites are numbered by element in the order of the structure's list, and are given only where an element's atoms differ by 0.05 e or more.", "A Bader charge is not an oxidation state: in a salt it's usually smaller, and in an alloy it also counts how the atoms share the space.", "Our own script averages the atoms' charges, and gives any maximum of the density on a bond between two like atoms of a non-metal or metalloid to those atoms.", "Electrons between the atoms, as in an electride, count as an atom's unless the density has a maximum there."], "values": {"mean_charges_e": {"Ca": 1.09, "Rh": -3.09, "In": -2.53}, "charges_of_unlike_sites_e": {"Ca1": 0.92, "Ca2": 1.17, "Ca3": 1.11, "Ca4": 1.16, "Rh1": -3.0, "Rh2": -3.18}, "mean_basin_volumes_Å3": {"Ca": 21.5, "Rh": 57.5, "In": 64.7}}, "structure": {"cell": {"a": 9.221, "b": 13.779, "c": 6.754, "beta": 124.99}, "sites": [["Ca", "4c", 0.1056, 0, 0.3129], ["Ca", "4c", 0.1546, 0.3708, 0.9034], ["Ca", "4c", 0.2053, 0.643, 0.0184], ["Ca", "4c", 0.2123, 0.75, 0.5156], ["Rh", "2a", 0, 0.1945, 0], ["Rh", "2a", 0, 0.8188, 0], ["In", "2b", 0, 0.5448, 0.5]], "relaxed_in": "r²SCAN", "starting_structure": "a calculated one from the Alexandria database"}, "ground_state": {"method": "r²SCAN", "program": "our DFT code", "energy_above_hull_meV_per_atom": 71, "magnetic_order": "none"}, "run_times": {"this_property": ["Our DFT code, r²SCAN single point with Bader charges (11 atoms, 288 k-points): 31 s on 16 vCPUs (AMD EPYC)."]}}